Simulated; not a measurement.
{"formula": "Ba3Se2Br2", "space_group": "C2/m", "property": "refractive index and optical absorption", "method": {"name": "r²SCAN+rVV10 by independent particles, moved to HSE06's gap, without excitons, local fields, phonons or spin–orbit coupling", "program": "dft", "known_error": "In our tests on 54 crystals with direct gaps over 1.2 eV, it missed the refractive index measured below the gap by 3% on average, while Abbe numbers were about a quarter too high, and absorption near the edge was often only half the measured."}, "notes": ["The onsets share the error of HSE06's gap. In our tests on 150 semiconductors to which it gave 1 to 4 eV, HSE06 missed the measured gap by 0.3 eV on average, and was up to about 1 eV too narrow in ionic ones.", "Coordinates of k are in the reciprocal axes of the conventional cell.", "The remaining notes are on the crystal's structure and ground state.", "The gap in r²SCAN+rVV10 is typically 20 to 30% too narrow, by our tests."], "caution": "Some of these results are doubtful; see the notes after them.", "values": {"refractive_index_at_long_wavelengths": 1.91, "electronic_permittivity": 3.63, "refractive_index_at_589_nm": 1.98, "refractive_index_at_589_nm_by_polarisation": {"at 47° from c": 1.93, "at 32° from a": 1.99, "along b": 2.0}, "birefringence_at_long_wavelengths": 0.057, "birefringence_at_589_nm": 0.071, "abbe_number": 17, "onset_of_direct_absorption_at_1_per_μm_eV": 3.7, "onset_above_band_gap_eV": 0.22, "onset_of_direct_absorption_at_10_per_μm_eV": 4.23, "direct_absorption_at_589_nm_per_μm": 0, "efficiency_of_an_ideal_solar_cell_0.5_μm_thick_by_direct_absorption_percent": 0.5}, "structure": {"cell": {"a": 15.593, "b": 4.64, "c": 8.441, "beta": 104.73}, "sites": [["Ba", "2a", 0, 0, 0], ["Ba", "4i", 0.2236, 0, 0.7554], ["Se", "4i", 0.3749, 0, 0.0966], ["Br", "4i", 0.1497, 0, 0.3536]], "relaxed_in": "r²SCAN+rVV10", "starting_structure": "a guess, made by putting other elements into a known structure and scaling its cell"}, "ground_state": {"method": "r²SCAN+rVV10", "program": "dft", "energy_above_hull_meV_per_atom": 108, "magnetic_order": "none"}, "notes_on_the_results": {"notes": ["Every transition is moved up by 0.56 eV, which makes the least direct gap 3.69 eV, as in HSE06. The band gap in HSE06 is 3.48 eV, and without phonons nothing is absorbed between the two.", "The transition across r²SCAN+rVV10's least direct gap, at the zone-boundary point k = (1, 0, 0), is allowed: its Kane energy 2|p|²/m is 1.11 eV, as a mean over polarisations.", "Some polarisation reaches 1 per μm at 3.69 eV, and at 4.20 eV all of them do, a spread of 0.51 eV. The first polarisation lies along b and the last at 29° from c, 90° apart.", "Up to 11 eV, the mean ε₂, smoothed by 0.1 eV, has a peak of 5.4 at 7.4 eV.", "Spin–orbit coupling, which is left out, narrows the band gap by 0.09 eV, and may move the onsets by as much."]}, "run_times": {"this_property": ["HSE06 single point with band energies (7 atoms, 36 k-points, bands at 5 k-points): 13 s on 16 vCPUs (Intel Xeon).", "r²SCAN+rVV10 single point with independent-particle optics (7 atoms, 72 k-points, 36-point k-mesh for the optics, 103 bands, k·p interpolation between the k-points): 61 s on 4 vCPUs (Intel Xeon).", "r²SCAN+rVV10 single point with independent-particle optics (7 atoms, 72 k-points, 1 k-point for the optics, 35 empty bands): 38 s on 4 vCPUs (Intel Xeon).", "Together these used 10 vCPU-minutes."]}}